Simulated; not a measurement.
{"formula": "LaY3Rh4", "space_group": "R-3m", "property": "electric field gradients and quadrupole couplings", "method": {"name": "r²SCAN", "program": "dft", "known_error": "In our tests on 74 crystals, 83 quadrupole couplings of various elements lay typically 10% from the measured ones, and within 25% four times in five, though small ones can be far off."}, "notes": ["The gradients are for atoms at rest. Vzz is the tensor's principal value of largest size. A coupling is the size of eQVzz/h, for the isotope's tabulated quadrupole moment Q (Stone, IAEA, INDC(NDS)-0833, 2021). A site's number counts its element's sites in the structure's order."], "caution": "Some of these results are doubtful; see the notes after them.", "structure": {"cell": {"a": 4.886, "c": 24.044}, "sites": [["La", "3a", 0, 0, 0], ["Y", "3b", 0, 0, 0.5], ["Y", "6c", 0, 0, 0.2473], ["Rh", "6c", 0, 0, 0.1267], ["Rh", "6c", 0, 0, 0.377]], "relaxed_in": "r²SCAN", "starting_structure": "a calculated one from the Alexandria database"}, "values": {"sites": {"La": {"Vzz_1e21_V_per_m2": 0.4, "asymmetry": 0.0, "Vzz_axis": "along c (towards a neighbouring Rh)", "isotope": "139La", "quadrupole_coupling_size_MHz": 2.0, "highest_NQR_line_MHz": 0.428}, "Y1": {"Vzz_1e21_V_per_m2": -0.39, "asymmetry": 0.0}, "Y2": {"Vzz_1e21_V_per_m2": 0.35, "asymmetry": 0.0}, "Rh1": {"Vzz_1e21_V_per_m2": 2.36, "asymmetry": 0.0}, "Rh2": {"Vzz_1e21_V_per_m2": -2.29, "asymmetry": 0.0}}}, "ground_state": {"method": "r²SCAN", "program": "dft", "energy_above_hull_meV_per_atom": 60, "magnetic_order": "none"}, "notes_on_the_results": {"notes": ["At La, a coarser mesh of k-points changes the gradient by 7%.", "At Y1, Y2, Rh1 and Rh2, a coarser mesh of k-points may change the gradient by up to a quarter, or by 0.04 × 10²¹ V/m² where it is small."]}, "run_times": {"this_property": ["r²SCAN single point with electric field gradients, 2 runs (8 atoms): 11 s (1,323 k-points) and 18 s (2,704 k-points) on 16 vCPUs (AMD EPYC)."]}}